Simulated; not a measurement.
{"formula": "BaAu5Ga3", "space_group": "Cmcm", "property": "Mössbauer parameters", "of": {"nucleus": "197Au"}, "method": {"name": "r²SCAN", "program": "dft", "known_error": "Those of linear gold(I) were 11 to 38% too small, and those of square-planar gold(III) up to 1.9 mm/s off, most of all where the measured one is near zero."}, "notes": ["Spin–orbit coupling is left out, which can move the gradients at and beside Au. In our tests it moved some heavy elements' by next to nothing, and Bi's in Bi₂Se₃ by over half.", "Where the asymmetry is near 1, the signs and Vzz's axis say little.", "The line was fitted to shifts from −1.47 to +2.45 mm/s, so one outside that range may be further off."], "caution": "Some of these results are doubtful; see the notes after them.", "structure": {"cell": {"a": 4.149, "b": 13.463, "c": 13.519}, "sites": [["Ba", "4c", 0, 0.1663, 0.25], ["Au", "4a", 0, 0, 0], ["Au", "8f", 0, 0.1983, 0.5803], ["Au", "8f", 0, 0.4673, 0.1496], ["Ga", "4c", 0, 0.888, 0.25], ["Ga", "8f", 0, 0.3767, 0.5318]], "relaxed_in": "r²SCAN", "starting_structure": "a calculated one from the Alexandria database"}, "values": {"sites": {"Au1": {"isomer_shift_mm_per_s": null, "quadrupole_splitting_mm_per_s": -1.19, "Vzz_1e21_V_per_m2": -10.3, "asymmetry": 0.76, "Vzz_axis": "towards a neighbouring Au"}, "Au2": {"isomer_shift_mm_per_s": null, "quadrupole_splitting_mm_per_s": -1.85, "Vzz_1e21_V_per_m2": -15.4, "asymmetry": 0.92, "Vzz_axis": "at 29° to its shortest bond (to Ga)"}, "Au3": {"isomer_shift_mm_per_s": null, "quadrupole_splitting_mm_per_s": -1.87, "Vzz_1e21_V_per_m2": -17.7, "asymmetry": 0.02, "Vzz_axis": "towards a neighbouring Au"}}}, "ground_state": {"method": "r²SCAN", "program": "dft", "energy_above_hull_meV_per_atom": 25, "magnetic_order": "none"}, "notes_on_the_results": {"notes": ["The parameters are for atoms at rest. Velocities are for the γ ray of 77.3 keV. The splitting has the sign of eQVzz, for the ground level's tabulated quadrupole moment Q of +547 mb (Stone, IAEA, INDC(NDS)-0833, 2021). A site's number counts its element's sites in the structure's order.", "At Au1 the isomer shift comes out as +1.53 mm/s.", "At Au1, a coarser mesh of k-points changes the quadrupole splitting by 0.07 mm/s.", "At Au2 the isomer shift comes out as +3.51 mm/s.", "At Au3 the isomer shift comes out as +2.45 mm/s.", "By Löwdin's projections in the DFT code, Au1's d orbitals hold 9.64 electrons, and dxy + dx²−y² − (dxz + dyz)/2 − dz² is 0.00, with z along the axis of Vzz; Au2's d orbitals hold 9.62 electrons, and dxy + dx²−y² − (dxz + dyz)/2 − dz² is +0.04, with z along the axis of Vzz; Au3's d orbitals hold 9.63 electrons, and dxy + dx²−y² − (dxz + dyz)/2 − dz² is +0.04, with z along the axis of Vzz. These counts move charge from anions to cations, so they compare only between sites with like neighbours, and to about 0.03 electron. A positive imbalance makes Vzz more positive, but uneven p orbitals, which aren't counted, often outweigh it.", "The isomer shift is against a source in Pt, from the density at the nucleus by a straight line that is fitted to the measured shifts of 12 sites. It misses those by nearly a fifth of their range, so the shift isn't given as a value."]}, "run_times": {"this_property": ["r²SCAN single point with electric field gradients (18 atoms, 576 k-points): 63 s on 16 vCPUs (Intel Xeon).", "r²SCAN single point with electric field gradients on a coarser k-mesh as a check (18 atoms, 240 k-points): 74 s on 4 vCPUs (Intel Xeon).", "r²SCAN single point (18 atoms, 240 k-points): 41 s on 16 vCPUs (Intel Xeon).", "Together these used 33 vCPU-minutes."]}}